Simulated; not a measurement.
{"formula": "LaScAgAl", "space_group": "F-43m", "property": "plasma frequency and Fermi velocity", "method": {"name": "r²SCAN", "program": "The DFT code and BoltzTraP2 26.3.1", "known_error": "In our tests on 28 metals, its plasma frequencies missed the measured ones by 13% in the median and were mostly too high, most of all in the magnets Fe and FeSn, at 1.7 and 2.6 times the measured."}, "notes": ["BoltzTraP2 interpolated the bands from 195 irreducible k-points. The sums over the Fermi surface are at 300 K, without spin–orbit coupling. The plasma frequency is Drude's, unscreened. All electrons are taken to have one mean free path λ, which isn't calculated. Correlations that make electrons heavier are left out."], "structure": {"cell": {"a": 7.293}, "sites": [["La", "4a", 0, 0, 0], ["Sc", "4b", 0.5, 0.5, 0.5], ["Ag", "4c", 0.25, 0.25, 0.25], ["Al", "4d", 0.75, 0.75, 0.75]], "relaxed_in": "r²SCAN", "starting_structure": "a calculated one from the Alexandria database"}, "values": {"plasma_frequency_eV": 2.61, "rms_fermi_velocity_1e5_m_per_s": 2.79, "resistivity_times_mean_free_path_1e-16_ohm_m2": 21.9}, "ground_state": {"method": "r²SCAN", "program": "dft", "energy_above_hull_meV_per_atom": 98, "magnetic_order": "none"}, "notes_on_the_results": {"notes": ["On their own k-mesh, these sums have 0.82 states per eV and atom at the Fermi level."]}, "run_times": {"this_property": ["r²SCAN single point with band energies, 5 runs (4 atoms, 8×8×8 k-mesh): from 8 s (bands at 35 k-points) to 30 s (bands at 320 k-points) on 4 vCPUs (Intel Xeon), summing to 91 s.", "BoltzTraP2, band interpolation and Boltzmann transport, 3 runs (4 atoms, 4 bands): from 5 s (35 irreducible k-points) to 5 s (195 irreducible k-points) on 4 vCPUs (AMD EPYC), summing to 15 s.", "Together these used 7.1 vCPU-minutes."]}}